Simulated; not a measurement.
{"formula": "Ag2Zn3Al", "space_group": "C2/m", "property": "Bader charges", "method": {"name": "r²SCAN, with Bader's analysis of the density", "program": "our DFT code", "known_error": "In our tests on over 100 crystals, our DFT code's and VASP's mean charges of an element differed by 0.01 e in the median, and by about 0.3 e at most, in perchlorates, where our DFT code's match a calculation with all the electrons."}, "notes": ["Sites are numbered by element in the order of the structure's list, and are given only where an element's atoms differ by 0.05 e or more.", "A Bader charge is not an oxidation state: in a salt it's usually smaller, and in an alloy it also counts how the atoms share the space.", "Our own script averages the atoms' charges, and gives any maximum of the density on a bond between two like atoms of a non-metal or metalloid to those atoms.", "Electrons between the atoms, as in an electride, count as an atom's unless the density has a maximum there."], "structure": {"cell": {"a": 17.703, "b": 2.899, "c": 7.842, "beta": 106.34}, "sites": [["Ag", "4i", 0.0705, 0, 0.1317], ["Ag", "4i", 0.3054, 0, 0.6291], ["Zn", "4i", 0.0691, 0, 0.7694], ["Zn", "4i", 0.3127, 0, 0.2943], ["Zn", "4i", 0.4449, 0, 0.572], ["Al", "4i", 0.3135, 0, 0.9672]], "relaxed_in": "r²SCAN", "starting_structure": "a calculated one from the Alexandria database"}, "values": {"mean_charges_e": {"Ag": -0.34, "Zn": -0.01, "Al": 0.7}, "charges_of_unlike_sites_e": {"Zn1": 0.02, "Zn2": -0.13, "Zn3": 0.09}, "mean_basin_volumes_Å3": {"Ag": 18.5, "Zn": 15.5, "Al": 13.1}}, "ground_state": {"method": "r²SCAN", "program": "our DFT code", "energy_above_hull_meV_per_atom": 89, "magnetic_order": "none"}, "run_times": {"this_property": ["Our DFT code, r²SCAN single point with Bader charges (12 atoms, 560 k-points): 30 s on 16 vCPUs (Intel Xeon)."]}}